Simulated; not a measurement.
{"formula": "Tl2InSn2Cl7", "space_group": "Imm2", "property": "electric field gradients and quadrupole couplings", "method": {"name": "r²SCAN+rVV10", "program": "dft", "known_error": "In our tests on 74 crystals, 83 quadrupole couplings of various elements lay typically 10% from the measured ones, and within 25% four times in five, though small ones can be far off."}, "notes": ["The gradients are for atoms at rest. Vzz is the tensor's principal value of largest size. A coupling is the size of eQVzz/h, for the isotope's tabulated quadrupole moment Q (Stone, IAEA, INDC(NDS)-0833, 2021). A site's number counts its element's sites in the structure's order.", "Spin–orbit coupling is left out, which can move the gradients at and beside Tl, In and Sn. In our tests it moved some heavy elements' by next to nothing, and Bi's in Bi₂Se₃ by over half.", "We haven't compared a gradient at Tl with measurement, so the known error doesn't cover it.", "The remaining notes are on the crystal's structure and ground state.", "Without spin–orbit coupling, the gap in r²SCAN+rVV10 of a halide of Tl or Pb is typically about 10% too narrow.", "With spin–orbit coupling a gap in r²SCAN+rVV10 is usually too narrow, so it needn't be nearer the real one than the gap without."], "values": {"sites": {"Tl": {"Vzz_1e21_V_per_m2": -7.34, "asymmetry": 0.55}, "In": {"Vzz_1e21_V_per_m2": -0.9, "asymmetry": 0.78, "isotope": "115In", "quadrupole_coupling_size_MHz": 16.9, "highest_NQR_line_MHz": 2.67}, "Sn": {"Vzz_1e21_V_per_m2": -13.7, "asymmetry": 0.26}, "Cl1": {"Vzz_1e21_V_per_m2": 10.3, "asymmetry": 0.08, "Vzz_axis": "along b", "isotope": "35Cl", "quadrupole_coupling_size_MHz": 20.3, "highest_NQR_line_MHz": 10.1}, "Cl2": {"Vzz_1e21_V_per_m2": 9.59, "asymmetry": 0.48, "Vzz_axis": "along a (towards a neighbouring Sn)", "isotope": "35Cl", "quadrupole_coupling_size_MHz": 18.9, "highest_NQR_line_MHz": 9.84}, "Cl3": {"Vzz_1e21_V_per_m2": 1.12, "asymmetry": 0.4, "Vzz_axis": "towards a neighbouring Sn", "isotope": "35Cl", "quadrupole_coupling_size_MHz": 2.22, "highest_NQR_line_MHz": 1.14}, "Cl4": {"Vzz_1e21_V_per_m2": 12.3, "asymmetry": 0.06, "Vzz_axis": "towards a neighbouring Sn", "isotope": "35Cl", "quadrupole_coupling_size_MHz": 24.3, "highest_NQR_line_MHz": 12.1}}}, "structure": {"cell": {"a": 5.504, "b": 23.679, "c": 6.16}, "sites": [["Tl", "4d", 0, 0.2901, 0], ["In", "2a", 0, 0, 0.4812], ["Sn", "4d", 0, 0.3901, 0.5941], ["Cl", "2b", 0, 0.5, 0.7119], ["Cl", "4d", 0, 0.0999, 0.1345], ["Cl", "4d", 0, 0.2679, 0.476], ["Cl", "4d", 0, 0.4153, 0.2012]], "relaxed_in": "r²SCAN+rVV10", "starting_structure": "a calculated one from the Alexandria database"}, "ground_state": {"method": "r²SCAN+rVV10", "program": "dft", "energy_above_hull_meV_per_atom": 118, "magnetic_order": "none"}, "notes_on_the_results": {"notes": ["By Löwdin's projections, Cl1's p orbital along the axis of Vzz holds 1.67 electrons, and the two across it 1.87 each on average; Cl2's p orbital along the axis of Vzz holds 1.68 electrons, and the two across it 1.90 each on average; Cl4's p orbital along the axis of Vzz holds 1.65 electrons, and the two across it 1.89 each on average. These counts move charge from anions to cations, so they compare only between sites with like neighbours, and to about 0.03 electron. In our tests such counts followed large changes of a gradient, but not always those of about 10%."]}, "run_times": {"this_property": ["r²SCAN+rVV10 single point with electric field gradients (12 atoms, 100 k-points): 58 s on 4 vCPUs (Intel Xeon).", "r²SCAN+rVV10 single point (12 atoms, 100 k-points): 74 s on 4 vCPUs (Intel Xeon).", "Together these used 8.8 vCPU-minutes."]}}